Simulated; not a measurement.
{"material": "amorphous Si₆₁Al₃₉ oxynitride with 26% N", "nominal_atomic_percent": {"Al": 15.02, "N": 15.99, "O": 45.51, "Si": 23.49}, "how_its_cells_were_made": "The learned potential PET-MAD-S 1.6 cooled 6 melts of about 100 atoms (starting temperature 3900 to 4200 K) at 86 to 92 K/ps, with its pressure corrected to DFT's, to 45% of their starting temperature, and then to 300 K in a few ps. VASP, in r²SCAN+rVV10 without spin, then relaxed each glass's atoms and volume at 0 K. Springs kept the hot anions from pairing. So fast a quench leaves more disorder than a real glass has, and the composition may really crystallise or unmix.", "cell": "Number 2 of 6. One cell's values scatter about the glass's.", "atoms_in_the_cell": {"Al": 14, "N": 16, "O": 45, "Si": 24}, "structure": {"method": "A learned potential's quench, last relaxed in r²SCAN+rVV10 by our DFT code.", "cubic_cell_side_angstrom": 10.519, "positions_angstrom": {"Al": [[4.91, 3.88, 10.12], [0.8, 1.59, 5.48], [10.06, 3.76, 4.38], [4.53, 5.99, 1.46], [9.46, 6.63, 6.52], [10.13, 3.34, 1.32], [2.18, 4.33, 2.15], [10.42, 9.43, 8.26], [10.43, 1.23, 10.29], [6.35, 8.12, 1.5], [3.36, 9.16, 1.12], [7.78, 8.65, 6.56], [8.07, 1.76, 4.44], [10.34, 0.46, 3.07]], "N": [[7.47, 8.5, 10.51], [4.23, 4.12, 1.32], [1.82, 8.11, 3.66], [8.75, 4.6, 1.44], [0.12, 6.88, 1.45], [2.94, 3.32, 3.52], [1.49, 8.87, 0.93], [7.66, 1.24, 6.12], [9.81, 9.15, 2.95], [0.33, 4.37, 2.82], [5.89, 10.07, 1.36], [1.24, 0.38, 4.23], [4.59, 7.24, 4.26], [6.75, 3.64, 10.28], [7.05, 8.19, 3.27], [10.03, 8.12, 9.45]], "O": [[5.1, 7.81, 8.44], [1.03, 3.4, 5.36], [5.41, 10.16, 4.02], [5.22, 2.11, 7.41], [6.97, 3.86, 6.64], [10.25, 1.64, 6.84], [3.74, 9.55, 10.01], [3.17, 9.59, 5.39], [6.35, 6.04, 1.24], [9.82, 1.89, 4.2], [8.1, 3.56, 4.26], [9.45, 2.79, 10.19], [8.15, 5.99, 9.81], [7.58, 0.85, 3.1], [4.54, 7.74, 1.33], [5.11, 5.8, 6.6], [2.58, 1.36, 6.78], [7.81, 2.03, 8.35], [6.98, 5.95, 5.02], [4.72, 5.38, 9.27], [5.19, 4.52, 4.02], [9.7, 0.39, 8.97], [1.42, 9.59, 7.47], [2.93, 5.99, 2.41], [3.28, 10.07, 2.62], [3.42, 3.68, 6.32], [5.34, 2.02, 2.83], [2.95, 6.45, 7.61], [4.13, 10.09, 7.58], [1.44, 3.78, 0.56], [8.2, 7.36, 7.73], [8.91, 7.93, 5.37], [6.15, 10.22, 9.05], [1.41, 4.35, 8.48], [0.42, 6.52, 7.31], [1.38, 1.74, 9.55], [7.75, 0.98, 0.15], [6.24, 8.65, 5.91], [2.46, 5.65, 4.9], [1.67, 6.58, 9.77], [10.4, 1.47, 1.55], [8.98, 9.79, 7.12], [3.5, 2.98, 9.02], [9.29, 5.0, 5.79], [9.17, 6.48, 3.46]], "Si": [[3.66, 2.49, 7.36], [8.69, 8.05, 3.67], [6.87, 10.11, 0.01], [2.92, 6.85, 3.86], [5.78, 8.61, 4.36], [5.35, 5.87, 5.0], [7.47, 5.08, 0.47], [0.71, 7.63, 0.03], [1.57, 5.98, 8.27], [7.74, 4.61, 5.43], [2.75, 10.17, 6.82], [2.42, 9.77, 3.95], [8.93, 0.93, 7.38], [9.81, 5.66, 2.24], [4.51, 6.36, 8.0], [1.86, 3.24, 9.57], [6.77, 2.31, 7.04], [7.86, 2.43, 9.99], [2.52, 4.02, 4.98], [6.01, 0.49, 2.75], [8.42, 7.55, 9.47], [4.76, 9.35, 8.84], [0.67, 8.27, 2.35], [4.52, 3.41, 2.91]]}}, "density": {"method": "The volume that VASP's r²SCAN+rVV10 gave after the learned potential's quench.", "known_error": "It was 4% from the measured density (root mean square) in 45 oxide glasses and dense films.", "g_per_cm3": 2.85}, "thermal_conductivity": {"method": "Calculated by the harmonic theory of Allen and Feldman, in r²SCAN+rVV10 without spin, by our plane-wave PAW DFT code. That relaxed the cell's atoms again at its volume, to 0.003 eV/Å, and found its force constants by perturbation theory, at 500 eV and Γ. They were interpolated to 4×4×4 wavevectors, with the long-ranged forces of the Born charges. A mode's diffusivity sums its couplings to the others by the heat flux, and we gave that sum's delta function a Gaussian's standard deviation of 1.6 meV, which is four spacings of the lower half of the modes. The modes have Bose–Einstein statistics, and the structure is frozen at every temperature. Anharmonicity, the long free paths of sound waves, any electrons' heat and a film's interfaces are left out.", "known_error": "It usually reads low, and it failed its check on films. For about 55 bulk oxide glasses at room temperature, it gave a median 0.8 of the measured value, and 0.65 to 1.1 for eight in ten. About a quarter of those were measured as diffusivities, which we multiplied by our own heat capacities. For 19 oxide and nitride films the median was 0.8 too, but that range was 0.5 to 1.6, and it predicted the changes between one laboratory's films no better than assuming none. In–Zn and In–Ga–Zn oxides read 0.45 to 0.75, and no oxide of Hf or Zr could be checked. Other temperatures are nearly unchecked, and the cold values can be much lower still, as Si₃N₄'s was at 100 K.", "at_300_k_w_per_m_k": 1.15, "along_x_y_and_z_at_300_k_w_per_m_k": [1.17, 1.1, 1.19], "by_temperature_w_per_m_k": {"100 K": 0.465, "150 K": 0.717, "200 K": 0.907, "250 K": 1.05, "300 K": 1.15, "400 K": 1.3, "500 K": 1.38, "600 K": 1.44}}, "dielectric_response": {"method": "Perturbation theory in r²SCAN+rVV10 by our DFT code, on a shifted 2×2×2 mesh, with the ions' part from the harmonic modes at Γ. One soft mode can dominate that part in a cell.", "known_error": "These weren't themselves checked against measurements. In 356 oxide cells both constants were a median 2% above those of a method in VASP, whose static constant erred by about 25% against measured oxides. That one was 1.6 to 1.8 times too high for five of nine films with much La or Zr, and only 0.4 to 0.6 of the four highest measured constants, those of Nb₂O₅, SrTa₂O₆, LaLuO₃ and a bismuth borate.", "electronic_dielectric_constant": 2.93, "static_dielectric_constant": 6.85, "mean_born_charges_e": {"Al": 2.77, "N": -2.14, "O": -1.83, "Si": 3.25}}, "run_times": ["r²SCAN+rVV10 relaxation, perturbation theory with a field and Allen–Feldman sums in our DFT code (99 atoms): 362 s on 16 vCPUs (AMD EPYC)."]}